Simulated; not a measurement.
{"formula": "In8Sn2Bi", "space_group": "C2/m", "property": "plasma frequency and Fermi velocity", "method": {"name": "r²SCAN", "program": "The DFT code and BoltzTraP2 26.3.1", "known_error": "In our tests on 28 metals, its plasma frequencies missed the measured ones by 13% in the median and were mostly too high, most of all in the magnets Fe and FeSn, at 1.7 and 2.6 times the measured."}, "notes": ["BoltzTraP2 interpolated the bands from 12648 irreducible k-points. The sums over the Fermi surface are at 300 K, without spin–orbit coupling. The plasma frequency is Drude's, unscreened. All electrons are taken to have one mean free path λ, which isn't calculated. Correlations that make electrons heavier are left out.", "The remaining notes are on the crystal's structure and ground state.", "r²SCAN puts grey tin, the reference for Sn, about 0.1 eV per atom too far below white tin, the metal (against the real difference in Mehl et al., arXiv:2010.07168). So a metal's formation energy can be about 0.1 eV too high for each Sn atom, as our fit to measured intermetallics also finds, with a wide scatter. That changes its energy above the hull only where elemental Sn is a competing phase."], "caution": "The crystal's structure or ground state is in some doubt; see the notes after the results.", "structure": {"cell": {"a": 17.433, "b": 6.166, "c": 6.499, "beta": 118.61}, "sites": [["In", "4i", 0.1951, 0, 0.0147], ["In", "4i", 0.4169, 0, 1.0497], ["In", "8j", 0.0921, 0.249, 0.5176], ["Sn", "4i", 0.2648, 0, 0.5542], ["Bi", "2a", 0, 0, 0]], "relaxed_in": "r²SCAN", "starting_structure": "a calculated one from the Alexandria database"}, "values": {"plasma_frequency_eV": 6.1, "rms_fermi_velocity_1e5_m_per_s": 9.16, "resistivity_times_mean_free_path_1e-16_ohm_m2": 13.0, "lowest_plasma_frequency_eV": 5.22, "highest_plasma_frequency_eV": 6.56, "resistivity_times_mean_free_path_along_best_axis_1e-16_ohm_m2": 11.3, "resistivity_times_mean_free_path_along_worst_axis_1e-16_ohm_m2": 16.6}, "ground_state": {"method": "r²SCAN", "program": "dft", "energy_above_hull_meV_per_atom": 95, "magnetic_order": "none"}, "notes_on_the_results": {"notes": ["The plasma frequency is 6.56 eV along b, 6.43 at 4° from the normal to the ab plane and 5.22 at 4° from a, with a root mean square of 6.10. On their own k-mesh, these sums have 0.47 states per eV and atom at the Fermi level.", "The resistivity times λ is 11.3 × 10⁻¹⁶ Ω m² along b, 12.2 at 3° from the normal to the ab plane and 16.6 at 3° from a, with a harmonic mean of 13.0.", "The remaining notes are on the crystal's structure and ground state.", "The crystal's relaxation moved far from the starting structure."]}, "run_times": {"this_property": ["r²SCAN single point with band energies, 18 runs (11 atoms, 162 k-points): from 13 s (bands at 72 k-points) to 79 s (bands at 1,979 k-points) on 16 vCPUs (AMD EPYC), summing to 13 min.", "BoltzTraP2, band interpolation and Boltzmann transport, 4 runs (11 atoms): from 7 s (9 bands, 72 irreducible k-points) to 26 s (10 bands, 1,566 irreducible k-points) on 4 vCPUs (AMD EPYC), summing to 56 s.", "BoltzTraP2, band interpolation and Boltzmann transport, 2 runs (11 atoms, 10 bands): 42 s (3,958 irreducible k-points) and 7.2 min (12,648 irreducible k-points) on 32 vCPUs.", "Together these used 7.8 vCPU-hours."]}}